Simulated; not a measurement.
{"formula": "Ba2ReO3N", "space_group": "Cmcm", "property": "relaxed structure and formation energy", "method": {"name": "r²SCAN", "program": "dft", "known_error": "On oxides and halides in our tests, it missed measured formation enthalpies by 0.07 eV per atom and volumes by 1% on average. Its competing phases and elements may have used any of our builds. Put on one zero, their energies agreed within 0.13 meV per atom in nine of ten, but about one magnetic run in fifty ended in another state."}, "notes": ["A learned potential took the relaxation's first steps, and DFT finished it. No distortion of lower symmetry was looked for, except any that an order of spins or orbitals brings, so the crystal may be unstable against one.", "The values with spin–orbit coupling rest on a further run, with no atom moved and the spins started along c. All the others leave it out.", "The hull is built from a list of measured and predicted phases of these elements, in the same method. Most of those were relaxed by a learned potential and then loosely by DFT, which in a few left the potential's cell as it was.", "In our tests the cohesive energies of 22 transition metals missed by 0.4 eV per atom on average, and a compound carries its elements' errors in proportion.", "The states at the Fermi level are averaged over about 0.1 eV.", "A label such as O1 counts that element's sites, in the structure's order.", "The formation energy is relative to bcc Ba, hcp Re, O₂ molecules and N₂ molecules.", "Our list of phases has no other structure of this formula, so none was compared.", "Without a U, r²SCAN can turn an insulating oxide or halide with moments into a metal.", "r²SCAN can give a metal moments that are too large, or that the real one lacks, and can choose the wrong order."], "caution": "Some of these results are doubtful; see the notes after them.", "values": {"formation_energy_eV_per_atom": -2.168, "energy_above_hull_meV_per_atom": 0, "cohesive_energy_eV_per_atom": 5.73, "band_gap_eV": 0.0, "states_at_fermi_level_per_eV_per_atom": 0.32, "unenhanced_sommerfeld_coefficient_mJ_per_K2_per_mol_of_atoms": 0.75, "density_g_per_cm3": 8.07, "volume_Å3_per_atom": 15.37, "magnetic_order": "ferromagnetic", "kind_of_order_is_decided_in_this_method": false, "net_moment_μB_per_formula_unit": 0.51, "formation_energy_with_spin_orbit_eV_per_atom": -2.163, "band_gap_with_spin_orbit_eV": 0.0, "states_at_fermi_level_with_spin_orbit_per_eV_per_atom": 0.31, "dimensions_of_bonding": 3, "is_polar": false, "nearest_neighbours_Å": {"Re–N": 1.87, "Re–O": 2.08, "Ba–O": 2.73}, "neighbours": {"Ba": "7 O at 2.73 to 2.89 Å and 2 N at 2.87 Å", "Re": "2 N at 1.87 Å (97° apart) and 4 O (2 at 2.08 and 2 at 2.11 Å) [ReN₂O₄ octahedron, angles 83 to 97°]", "O1": "2 Re at 2.11 Å (180° apart) and 4 Ba at 2.79 Å", "O2": "1 Re at 2.08 Å and 5 Ba at 2.73 to 2.89 Å", "N": "2 Re at 1.87 Å (180° apart) and 4 Ba at 2.87 Å"}, "shortest_distances_of_other_pairs_Å": {"Ba–Re": 3.39, "Re–Re": 3.75, "Ba–Ba": 3.86}, "lowest_mixture_of_other_formulas": [{"formula": "Ba11Re4O24", "space_group": "I4_1/a", "share_of_atoms": 0.548, "formation_energy_eV_per_atom": -2.668, "structure_is_by_analogy": true}, {"formula": "Ba3ReO2N3", "space_group": "C2/m", "share_of_atoms": 0.358, "formation_energy_eV_per_atom": -1.716, "structure_is_from": "our own calculations"}, {"formula": "BaReON2", "space_group": "P6_3/mmc", "share_of_atoms": 0.059, "formation_energy_eV_per_atom": -1.348, "structure_is_by_analogy": true}, {"formula": "Re", "share_of_atoms": 0.035}], "energy_above_that_mixture_meV_per_atom": -12}, "structure": {"cell": {"a": 13.629, "b": 5.638, "c": 5.602}, "sites": [["Ba", "8g", 0.1474, 0.2361, 0.25], ["Re", "4c", 0, 0.721, 0.25], ["O", "4a", 0, 0, 0], ["O", "8g", 0.1521, 0.7494, 0.25], ["N", "4b", 0, 0.5, 0]], "relaxed_in": "r²SCAN", "before_relaxation": {"source": "a guess, made by putting other elements into another crystal's structure, and relaxing or resizing it with learned potentials", "space_group": "Cmcm", "cell": {"a": 13.654, "b": 5.632, "c": 5.613}, "sites": [["Ba", "8g", 0.148, 0.2337, 0.25], ["Re", "4c", 0, 0.7182, 0.25], ["O", "4a", 0, 0, 0], ["O", "8g", 0.1529, 0.7457, 0.25], ["N", "4b", 0, 0.5, 0]]}}, "notes_on_the_results": {"notes": ["Through its 7 O and 2 N, Ba shares faces with 5 Ba and 4 Re, edges with 4 Ba, and corners with 8 Ba and 1 Re. Through its 4 O and 2 N, Re shares faces with 8 Ba, and corners with 2 Ba and 4 Re (Re–N/O–Re 180°).", "The relaxed crystal is itself among the listed phases, one built by analogy with a form of Ba₂NbO₃N.", "The magnetic order is undecided, since the lowest states are too close to rank with confidence."]}, "run_times": {"relaxation_and_ground_state": ["The learned potential PET-MAD, first guess at the structure, which DFT may not use (14 atoms): 16 s on 4 vCPUs (AMD EPYC).", "r²SCAN single point, 5 runs (14 atoms): from 18 s (48 k-points, spin-polarised) to 65 s (160 k-points, spin-polarised, light settings) on 4 vCPUs (Intel Xeon), summing to 2.9 min.", "r²SCAN single point, 12 runs (spin-polarised): from 12 s (14 atoms, 192 k-points, light settings) to 70 s (28 atoms, 288 k-points) on 16 vCPUs (Intel Xeon), summing to 5.5 min.", "r²SCAN relaxation, 2 runs (spin-polarised, 5 steps): 10 s (14 atoms, 200 k-points) and 3.5 min (28 atoms, 135 k-points) on 16 vCPUs.", "r²SCAN single point with band energies (14 atoms, 576 k-points, bands at 168 k-points, spin-polarised): 43 s on 16 vCPUs (Intel Xeon).", "r²SCAN single point with density of states (14 atoms, 90 k-points, 720-point k-mesh for the density of states, spin-polarised): 12 s on 16 vCPUs (AMD EPYC).", "r²SCAN+SOC single point with density of states (14 atoms, 90 k-points, 720-point k-mesh for the density of states): 58 s on 16 vCPUs (Intel Xeon).", "Together these used 3.2 vCPU-hours."]}}